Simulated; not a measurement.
{"formula": "Ca3MgMnO6", "space_group": "R-3c", "property": "magnetic ground state among collinear orders", "method": {"name": "r²SCAN+U (U = 1.7 eV on Mn)", "program": "dft", "known_error": "On oxides and halides with a U in our tests, it told rightly whether a magnet has a net moment or is an antiferromagnet in 158 of 184, missed measured ordered moments by 0.3 μB on average, and gave an order to 10 of 11 that really have none. Its competing phases and elements may have used one too. Put on one zero, their energies agreed within 0.13 meV per atom in nine of ten, but about one magnetic run in fifty ended in another state."}, "notes": ["The moments are spins alone, and a site's is that within a sphere whose radius is about 0.4 of its atom's shortest bond.", "In our tests on oxides, the gap in r²SCAN with a U missed measured ones by 0.5 eV on average, and was about as often too wide as too narrow."], "caution": "Some of these results are doubtful; see the notes after them.", "values": {"magnetic_order": "antiferromagnetic", "kind_of_order_is_decided_in_this_method": true, "net_moment_μB_per_formula_unit": 0.0, "site_moments_μB": {"Mn": [2.58, -2.58]}, "list_of_orders": [{"order": "the ground state's order (spins opposed in all of the Mn–Mn pairs at 5.26 Å, all at 5.56 Å and none at 6.33 Å)", "energy_meV_per_magnetic_atom": -6.0}, {"order": "spins opposed in all of the Mn–Mn pairs at 5.26 Å, 1/3 at 5.56 Å and 2/3 at 6.33 Å", "energy_meV_per_magnetic_atom": -4.6}, {"order": "spins opposed in half of the Mn–Mn pairs at 5.26 Å, half at 5.56 Å and 1/3 at 6.33 Å", "energy_meV_per_magnetic_atom": -2.9}, {"order": "spins opposed in half of the Mn–Mn pairs at 5.26 Å, half at 5.56 Å and all at 6.33 Å", "energy_meV_per_magnetic_atom": -2.5}, {"order": "parallel spins", "energy_meV_per_magnetic_atom": 0}]}, "structure": {"cell": {"a": 9.13, "c": 10.518}, "sites": [["Ca", "18e", 0.3632, 0, 0.25], ["Mg", "6a", 0, 0, 0.25], ["Mn", "6b", 0, 0, 0], ["O", "36f", 0.025, 0.1774, 0.3905]], "relaxed_in": "r²SCAN+U (U = 1.7 eV on Mn)", "starting_structure": "a guess, made by putting other elements into another crystal's structure, and relaxing or resizing it with learned potentials"}, "ground_state": {"method": "r²SCAN+U", "program": "dft", "energy_above_hull_meV_per_atom": 0}, "notes_on_the_results": {"notes": ["By their coarse meshes of k-points, the list's energies can be several meV off.", "Spins are opposed in all of the Mn–Mn pairs at 5.26 Å and in all at 5.56 Å. The spins form alternating (101) layers, 3.2 Å apart.", "This is the lowest state found from seven collinear starts. The list's distances and energies, per Mn, are from rougher runs with fewer k-points, on the structure relaxed from parallel spins. With the full k-points, and relaxed only where that promised a gain, this state lies 6.0 meV per Mn below parallel spins. Relaxing this order promised next to no gain, so its structure is the one to which the parallel start relaxed. The list leaves out further states, from −0.8 up."]}}